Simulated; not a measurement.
{"formula": "In(SeO3)(OH)", "space_group": "P-1", "property": "band gap", "method": {"name": "HSE06, without phonons or spin–orbit coupling, but for the values that name the coupling", "program": "dft"}, "caution": "The crystal's structure or ground state is in some doubt; see the notes after the results.", "structure": {"cell": {"a": 5.686, "b": 8.051, "c": 8.171, "alpha": 87.96, "beta": 79.69, "gamma": 83.1}, "sites": [["In", "2i", 0.1075, 0.0211, 0.1857], ["In", "2i", 0.308, 0.6853, 0.4862], ["H", "2i", 0.1564, 0.2393, 0.3918], ["H", "2i", 0.4873, 0.0792, 0.6972], ["Se", "2i", 0.102, 0.3596, 0.765], ["Se", "2i", 0.4285, 0.7297, 0.8817], ["O", "2i", 0.0082, 0.2146, 0.3598], ["O", "2i", 0.1432, 0.1565, 0.7074], ["O", "2i", 0.151, 0.5647, 0.3056], ["O", "2i", 0.1677, 0.8656, 0.959], ["O", "2i", 0.3269, 0.4367, 0.615], ["O", "2i", 0.3549, 0.8826, 0.3148], ["O", "2i", 0.36, 0.1806, 0.0469], ["O", "2i", 0.4737, 0.7852, 0.678]], "relaxed_in": "r²SCAN", "starting_structure": "a calculated one from the Materials Project"}, "values": {"band_gap_eV": 5.17, "gap_type": "direct", "valence_top_at": "Γ", "conduction_bottom_at": "Γ", "least_direct_gap_eV": 5.17, "band_gap_with_spin_orbit_eV": 5.17}, "ground_state": {"method": "r²SCAN", "program": "dft", "energy_above_hull_meV_per_atom": 0, "band_gap_eV": 4.24, "magnetic_order": "none"}, "notes_on_the_results": {"notes": ["Spin–orbit coupling doesn't change the gap in r²SCAN on this structure, and so is taken not to change HSE06's.", "The remaining notes are on the crystal's structure and ground state.", "Learned potentials relaxed some other structures of this formula and put them higher, and DFT didn't calculate them, so one may still be lower."], "on_the_method": {"known_error": "In our tests on crystals other than halides to which it gave 4 to 6 eV, HSE06 missed 14 measured band gaps by 0.4 eV on average, nearly always too narrow, and 28 edges of absorption by as much, either way."}}, "run_times": {"this_property": ["HSE06 single point with band energies (28 atoms, 18 k-points, bands at 6 k-points): 38 s on 16 vCPUs (AMD EPYC).", "r²SCAN+SOC single point with band energies (28 atoms, 32 k-points, with a search for the band edges over many further k-points): 49 s on 16 vCPUs (AMD EPYC).", "Together these used 23 vCPU-minutes.", "Of these, the runs added for a study of the band edges with spin–orbit coupling (methods run: r²SCAN+SOC) used 13 vCPU-minutes.", "A calculation may also rest on runs that weren't added for it."]}}